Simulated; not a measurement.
{"formula": "C27H18Br2", "space_group": "C2", "property": "band gap under pressure", "method": {"name": "r²SCAN+rVV10, from cells of slightly less and more volume with the shape and atoms relaxed, at 0 K", "program": "dft", "known_error": "In our tests of r²SCAN on nine mostly stiff crystals without moments, the gap's dE/d ln V was on average 1.0 eV from the measured one and its dE/dP 7 meV per GPa, though a soft crystal's error per GPa can be many times that."}, "notes": ["Its molecules, chains or layers are only weakly bound to one another, so the modulus, and any slope per GPa, is rough.", "The remaining notes are on the crystal's structure and ground state.", "In a crystal of molecules, the gap in r²SCAN+rVV10 was typically 35 to 45% narrower than by G₀W₀ in our tests."], "values": {"gap_slope_with_pressure_meV_per_GPa": -165, "gap_slope_with_log_volume_eV": 1.54, "least_direct_gap_slope_with_log_volume_eV": 1.56, "hydrostatic_bulk_modulus_GPa": 9.3}, "structure": {"cell": {"a": 14.291, "b": 7.657, "c": 10.211, "beta": 106.8}, "sites": [["C", "2a", 0, 0, 0], ["C", "4c", 0.0159, 0.7046, 0.8012], ["C", "4c", 0.0138, 0.8785, 0.2224], ["C", "4c", 0.0187, 0.5765, 0.2971], ["C", "4c", 0.0264, 0.0096, 0.8874], ["C", "4c", 0.0801, 0.9184, 0.3485], ["C", "4c", 0.0846, 0.6207, 0.422], ["C", "4c", 0.0989, 0.1406, 0.8726], ["C", "4c", 0.1155, 0.7926, 0.4483], ["C", "4c", 0.1299, 0.2723, 0.9711], ["C", "4c", 0.1378, 0.1362, 0.7619], ["C", "4c", 0.1992, 0.3936, 0.9603], ["C", "4c", 0.2076, 0.258, 0.7517], ["C", "4c", 0.2388, 0.3866, 0.8507], ["H", "4c", 0.0065, 0.4432, 0.7239], ["H", "4c", 0.0677, 0.6717, 0.8986], ["H", "4c", 0.0992, 0.2787, 0.0566], ["H", "4c", 0.1117, 0.5226, 0.5004], ["H", "4c", 0.1139, 0.0365, 0.684], ["H", "4c", 0.1675, 0.8279, 0.5448], ["H", "4c", 0.2069, 0.9816, 0.1575], ["H", "4c", 0.2222, 0.4947, 0.0372], ["H", "4c", 0.2381, 0.2512, 0.6662], ["Br", "4c", 0.1282, 0.1506, 0.3835]], "relaxed_in": "r²SCAN+rVV10", "starting_structure": "a measured one from the Crystallography Open Database"}, "ground_state": {"method": "r²SCAN+rVV10", "program": "dft", "energy_above_hull_meV_per_atom": 206, "band_gap_eV": 3.31, "magnetic_order": "none"}, "notes_on_the_results": {"notes": ["With 2% less and more volume (steps of 0.02 in ln V), and the shape and atoms relaxed, the pressure changes by +0.20 and −0.17 GPa, which is a bulk modulus of 9.3 GPa. Each 1% of volume changes a by 0.56%, b by 0.16% and c by 0.30%, and the angles too.", "The r²SCAN+rVV10 gap changes by −32 meV when squeezed and by +30 meV when stretched, so dE/d ln V is 1.54 eV and dE/dP is −164.7 meV per GPa.", "The least direct gap changes by −32 meV when squeezed and by +30 meV when stretched, so its dE/d ln V is 1.56 eV and its dE/dP is −167.4 meV per GPa."]}, "run_times": {"this_property": ["r²SCAN+rVV10 relaxation in a fixed cell, 9 runs (47 atoms, 72 k-points): from 18 s (2 steps) to 2.0 min (7 steps) on 16 vCPUs, summing to 9.2 min.", "r²SCAN+rVV10 single point with band energies, 3 runs (47 atoms, 18 k-points, bands at 49 k-points): 25 to 30 s each on 16 vCPUs (Intel Xeon), summing to 80 s.", "Together these used 2.8 vCPU-hours."]}}